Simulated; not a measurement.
{"formula": "Li2YbGeOS3", "space_group": "Cm", "property": "spin–orbit splittings at the band edges", "method": {"name": "r²SCAN with spin–orbit coupling", "program": "dft", "known_error": "In our tests on 11 semiconductors with no atom heavier than tellurium, r²SCAN's split-off energies were typically 5% under the measured ones (in Carrier and Wei, arXiv:cond-mat/0403409), while its gaps are usually too narrow, and its spin splittings have had only one test against measurement (Sakano et al., arXiv:1205.3005)."}, "notes": ["The bands, and so the gap, were made self-consistent with spin–orbit coupling, with no atom moved.", "Coordinates of k are in the reciprocal axes of the conventional cell.", "The remaining notes are on the crystal's structure and ground state.", "r²SCAN binds trivalent Yb too weakly, by about 0.6 eV for each Yb atom beyond its usual error, and divalent YbCl₂ by 0.4, in our tests against measurement.", "r²SCAN puts ytterbium's filled 4f states too high, so the real gap may be much wider than r²SCAN's.", "The ground state's two gaps alone don't show whether spin–orbit coupling has inverted the bands.", "With spin–orbit coupling a gap in r²SCAN is usually too narrow, unless the bands are inverted, so it needn't be nearer the real one than the gap without."], "caution": "Some of these results are doubtful; see the notes after them.", "values": {"r²SCAN_gap_without_the_coupling_eV": 0.51, "r²SCAN_gap_with_the_coupling_eV": 0.19, "valence_top_at": "near k = (0.33, 0.42, −0.29)", "conduction_bottom_at": "near k = (0.96, 0, −0.46)", "valence_spin_splitting_meV": 14, "conduction_spin_splitting_meV": 15, "conduction_spin_splitting_coefficient_α_eV_Å": 0.17}, "structure": {"cell": {"a": 7.786, "b": 8.663, "c": 5.459, "beta": 130.12}, "sites": [["Li", "4b", 0, 0.2143, 0], ["Yb", "2a", 0.4239, 0, 0.4516], ["Ge", "2a", 0.9903, 0, 0.5644], ["O", "2a", 0.0652, 0, 0.9492], ["S", "2a", 0.6255, 0, 0.1333], ["S", "4b", 0.1337, 0.2115, 0.5314]], "relaxed_in": "r²SCAN", "starting_structure": "a calculated one from the Open Quantum Materials Database"}, "ground_state": {"method": "r²SCAN", "program": "dft", "energy_above_hull_meV_per_atom": 104, "magnetic_order": "none"}, "notes_on_the_results": {"notes": ["r²SCAN's gap with the coupling, 0.19 eV, is well under HSE06's, 2.38, which can make the spin splittings many times too large.", "Without the coupling, neither edge is a threefold level that lies clear of the other bands, so no split-off energy is given.", "Spins at the valence edge: the band's two branches lie 14 meV apart. The edge is a valley away from the k-points at which time reversal makes them meet, so it has no linear coefficient.", "Spins at the conduction edge: the band's two branches lie 15 meV apart. The edge lies 0.048 Å⁻¹ from the zone-boundary point k = (1, 0, −0.5), where time reversal makes them meet, and 3.4 meV lower than the band there. Near that point they part by 2αk, with a linear coefficient α of 0.17 eV Å roughly along [0 0 1], 0.10 along [0 1 0], and next to nothing at right angles to both. The spins mix Rashba's pattern with Dresselhaus's. Their component along any one axis makes up at most 76% of their squared length, with each direction of k weighted by its splitting squared. But the spin–orbit field that splits the branches keeps less to one axis than the spins do, since they follow it more fully along some axes than along others. The field's share, which is the largest α² over the sum of α² along α's three principal axes, is 72%, and counts as the overall share. Rashba's pattern makes up 15% of the spins' squared length, with the same weights."]}, "run_times": {"this_property": ["r²SCAN+SOC single point with band energies (8 atoms, 5×5×5 k-mesh, with a search for the band edges over many further k-points): 45 s on 16 vCPUs (Intel Xeon)."]}}